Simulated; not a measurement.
{"material": "amorphous SiO₂/largely crystalline HfO₂ with an oxide layer of 50% Ca and 50% V", "family": "dipole layers between amorphous silica and largely crystalline hafnia", "design": {"dopant": "V", "codopant": "Ca", "share": 50}, "added_cations_1e14_per_cm2": {"Ca": 3.63, "V": 3.63}, "method": "Learned potentials made this structure. NEP89 quenched the two films, and PET-MAD relaxed them, and then, with every mass set to 25 u, melted the middle of the stack at 5000 K, held it at 3200 K for 4.5 ps, cooled it to 1400 K in 9 ps and then to 100 K, and relaxed it. r²SCAN at 500 eV (PAW, Γ point, dipole correction) then relaxed it for up to 12 steps, towards 0.12 eV/Å. Atoms tagged 0 stayed where the potentials put them, and those tagged 2 moved as one body. The undoped stacks' and crystalline oxides' values were calculated beforehand in the DFT code, with the same PAW files. A threshold shift is the vacuum step of a blank, which is the same stack with a layer of HfO₂, less this stack's.", "check_against_measurements": "This method missed its check: for six elements, differences between mean shifts were 0.32 V off, where 0.25 was allowed and predicting no change gives 0.44. That supports a large change's direction, and not its size. The other quantities are unchecked. No measured shift was compared for Ca. No measured shift was compared for V.", "limits": "There is no silicon channel, gate metal or fixed charge, and the layer was put at the interface by hand. The potentials have no explicit long-range electrostatics. PET-MAD's energies favour large dipoles more than r²SCAN's do, so it probably exaggerates differences between layers. The slab's free faces can set its gap. The melt's height is fixed by an assumed volume for each oxide, which the added thickness mostly repeats.", "note": "This is one small glass. Its step scatters from glass to glass by 0.6 to 1.2 V, depending on the layer, so only the mean of many is a prediction. A state's shares are as the DFT code divides it among the atoms, and another division would give other shares.", "zero_of_the_shifts": "The blank only adds HfO₂ to HfO₂, which should shift nothing, yet its vacuum step lies 0.26 ± 0.05 V from that of the stack with no layer, for an unknown cause. So the zero of these shifts is unsure by about that much, and those from the blank were mostly more negative than the measured ones.", "threshold_shift_of_all_cells_V": {"mean": -0.454, "standard_error": 0.074, "cells": 126, "mean_from_the_stack_with_no_layer": -0.197}, "r2SCAN": {"vacuum_step_hafnia_less_silica_eV": -0.431, "slab_gap_eV": 1.915, "highest_filled_state_shares": {"Si": 0.0, "O": 0.94, "Hf": 0.06, "Ca": 0.0, "V": 0.0}, "lowest_empty_state_shares": {"Si": 0.01, "O": 0.29, "Hf": 0.01, "Ca": 0.0, "V": 0.69}, "threshold_shift_V": -0.19, "largest_force_left_eV_per_angstrom": 0.103, "dopants": {"Ca": {"effective_coordination_number": 5.0, "oxygen_bond_angstrom": 2.37, "share_of_its_oxygens_on_Si": 0.5, "share_of_its_oxygens_on_Hf": 0.35}, "V": {"effective_coordination_number": 3.95, "oxygen_bond_angstrom": 1.719, "share_of_its_oxygens_on_Si": 0.27, "share_of_its_oxygens_on_Hf": 0.4}}, "Si_O_Si_bridges": 42, "oxygens_on_one_Si": 12, "O_O_bonds": 0}, "structure_from_the_learned_potentials": {"cell_angstrom": [10.5, 10.5, 30.0], "elements": "Si O O Si Si O O O O Si O O O Si O Si O Si O O O O Si O Si Si Si Si O O Si O O O Si Si Si Si O O O O Si O O O Si O O O O O O O O Si O O O O O O O O O Si O Si O Si O Si O O O Hf O O Hf O Hf Hf Hf O O Hf Hf O Hf O O O Hf O Hf O O O O O Hf Hf O O Hf O Hf O O O O O O Hf Hf O O Hf O O O O O Hf O Hf O O O Hf O Hf O O O Hf Hf O O Hf O O O O O O Ca O O O V O V O V V O O O Ca O O O O Ca Ca", "tags": "0111101011101010110111000111001100110100100001010011111111011110001000012122112121212112222112111121222122111121111221221211222222122112121121211111111111111111111111", "positions_angstrom": [[6.169, 8.598, 8.793], [0.414, 1.52, 12.356], [9.694, 3.207, 9.983], [9.474, 0.845, 12.011], [6.304, 4.715, 11.823], [3.147, 6.063, 7.034], [2.475, 4.906, 11.143], [7.966, 6.501, 6.29], [5.312, 8.377, 10.163], [8.215, 8.836, 12.166], [8.64, 3.067, 14.766], [3.481, 0.656, 8.454], [6.486, 1.677, 14.72], [1.668, 5.991, 7.724], [8.762, 7.792, 11.074], [1.436, 3.488, 6.425], [2.39, 1.166, 14.144], [2.583, 2.187, 15.389], [7.749, 8.847, 8.984], [6.674, 3.751, 13.063], [5.018, 0.545, 10.555], [1.734, 7.401, 11.705], [9.06, 3.06, 6.77], [9.16, 4.525, 7.415], [2.323, 1.757, 8.641], [9.3, 4.469, 10.927], [5.893, 7.54, 13.32], [1.481, 6.132, 10.768], [2.502, 4.258, 5.412], [5.231, 5.897, 5.634], [9.125, 8.13, 9.485], [7.681, 4.795, 10.881], [0.892, 1.212, 9.163], [1.892, 6.64, 9.204], [5.511, 9.61, 11.256], [7.405, 2.452, 13.735], [6.396, 6.218, 6.778], [2.024, 1.221, 12.556], [6.425, 4.864, 7.715], [9.197, 1.808, 7.804], [7.449, 8.068, 13.375], [5.918, 7.503, 7.634], [6.14, 3.351, 7.138], [2.119, 2.193, 7.089], [5.834, 2.175, 8.208], [3.076, 2.909, 9.518], [3.899, 4.96, 6.061], [7.573, 9.4, 19.057], [10.445, 3.09, 5.83], [4.702, 3.563, 6.389], [0.996, 8.835, 15.762], [2.915, 2.476, 12.023], [10.448, 5.584, 10.664], [9.593, 4.186, 12.527], [4.954, 8.791, 12.62], [3.402, 3.601, 10.971], [4.981, 4.051, 11.074], [9.223, 0.746, 10.398], [7.493, 2.953, 6.256], [9.111, 3.717, 17.423], [5.872, 6.196, 12.37], [10.456, 8.947, 9.335], [7.874, 6.376, 18.654], [9.209, 6.753, 8.622], [0.376, 6.528, 6.803], [5.028, 0.92, 8.872], [3.894, 9.584, 16.283], [9.854, 1.72, 9.286], [5.696, 10.062, 8.372], [9.309, 6.097, 7.173], [1.32, 4.409, 7.785], [4.354, 0.412, 17.076], [7.372, 10.116, 22.77], [6.305, 8.534, 17.007], [2.119, 2.381, 24.536], [5.623, 3.752, 23.061], [3.427, 5.742, 19.894], [0.632, 0.616, 18.658], [3.874, 6.336, 24.164], [2.115, 8.508, 20.832], [2.122, 3.751, 23.063], [4.113, 7.56, 20.458], [9.122, 9.003, 23.063], [5.726, 1.054, 20.366], [5.625, 5.191, 24.587], [7.338, 2.2, 20.502], [0.139, 7.458, 20.51], [7.371, 7.591, 22.579], [0.374, 6.338, 24.164], [0.369, 7.59, 22.579], [9.122, 7.632, 24.537], [5.667, 8.742, 20.959], [2.126, 9.824, 19.157], [5.624, 10.441, 24.586], [2.088, 4.443, 19.253], [0.578, 5.01, 14.748], [0.575, 8.431, 18.638], [8.994, 3.646, 20.894], [2.119, 7.631, 24.539], [1.155, 2.21, 16.146], [2.121, 9.002, 23.065], [7.374, 6.337, 24.163], [3.867, 7.59, 22.58], [8.486, 0.888, 17.253], [0.372, 1.088, 24.161], [0.372, 10.115, 22.773], [0.399, 1.779, 20.529], [5.191, 5.905, 17.499], [2.217, 0.719, 20.68], [9.004, 6.302, 20.817], [0.368, 2.339, 22.577], [10.154, 6.685, 16.678], [1.997, 4.831, 17.198], [9.087, 4.816, 19.227], [7.468, 7.63, 20.376], [9.122, 10.441, 24.587], [3.866, 2.339, 22.578], [4.495, 7.636, 16.682], [0.374, 4.867, 22.774], [2.123, 10.44, 24.587], [2.089, 3.356, 20.951], [5.62, 2.382, 24.532], [3.882, 3.338, 18.908], [5.376, 4.798, 19.209], [2.125, 5.189, 24.588], [3.873, 1.088, 24.162], [9.12, 2.382, 24.533], [3.873, 4.866, 22.773], [5.62, 7.632, 24.535], [9.123, 3.753, 23.061], [7.028, 3.575, 18.941], [7.373, 1.089, 24.16], [3.872, 10.115, 22.773], [9.029, 1.156, 20.333], [8.436, 5.722, 14.503], [5.622, 9.003, 23.062], [4.003, 1.955, 20.433], [7.368, 2.342, 22.576], [5.488, 3.544, 20.987], [10.18, 2.01, 17.434], [9.124, 5.191, 24.587], [9.196, 8.781, 20.944], [7.373, 4.868, 22.771], [0.503, 5.721, 19.447], [2.883, 6.655, 15.435], [9.415, 9.836, 12.639], [2.341, 8.629, 13.648], [8.252, 1.717, 12.576], [2.337, 10.263, 11.979], [5.382, 7.289, 14.809], [7.419, 9.853, 17.502], [3.631, 0.549, 18.55], [9.467, 4.52, 14.21], [5.822, 6.336, 20.403], [10.447, 8.272, 16.916], [2.115, 5.14, 15.587], [3.854, 1.739, 16.27], [5.96, 0.555, 17.341], [2.963, 3.742, 14.922], [7.718, 6.817, 16.441], [8.792, 8.902, 16.67], [0.424, 3.118, 19.024], [7.075, 9.83, 11.551], [3.627, 8.275, 18.609], [1.916, 9.077, 10.078], [7.007, 2.533, 16.712]]}, "structure_after_r2SCAN": {"cell_angstrom": [10.5, 10.5, 30.0], "elements": "Si O O Si Si O O O O Si O O O Si O Si O Si O O O O Si O Si Si Si Si O O Si O O O Si Si Si Si O O O O Si O O O Si O O O O O O O O Si O O O O O O O O O Si O Si O Si O Si O O O Hf O O Hf O Hf Hf Hf O O Hf Hf O Hf O O O Hf O Hf O O O O O Hf Hf O O Hf O Hf O O O O O O Hf Hf O O Hf O O O O O Hf O Hf O O O Hf O Hf O O O Hf Hf O O Hf O O O O O O Ca O O O V O V O V V O O O Ca O O O O Ca Ca", "tags": "0111101011101010110111000111001100110100100001010011111111011110001000012122112121212112222112111121222122111121111221221211222222122112121121211111111111111111111111", "positions_angstrom": [[6.169, 8.598, 8.793], [0.407, 1.478, 12.292], [9.704, 3.211, 9.943], [9.451, 0.826, 11.973], [6.292, 4.723, 11.718], [3.147, 6.063, 7.034], [2.47, 4.899, 11.13], [7.966, 6.501, 6.29], [5.286, 8.386, 10.142], [8.183, 8.828, 12.153], [8.535, 3.048, 14.666], [3.481, 0.656, 8.454], [6.382, 1.63, 14.539], [1.668, 5.991, 7.724], [8.757, 7.792, 11.064], [1.436, 3.488, 6.425], [2.389, 1.022, 14.02], [2.538, 2.069, 15.252], [7.749, 8.847, 8.984], [6.645, 3.764, 12.959], [5.022, 0.563, 10.545], [1.738, 7.402, 11.691], [9.06, 3.06, 6.77], [9.16, 4.525, 7.415], [2.323, 1.757, 8.641], [9.296, 4.473, 10.874], [5.852, 7.507, 13.233], [1.48, 6.13, 10.771], [2.502, 4.258, 5.412], [5.231, 5.897, 5.634], [9.125, 8.133, 9.482], [7.68, 4.797, 10.792], [0.892, 1.212, 9.163], [1.892, 6.64, 9.204], [5.484, 9.618, 11.241], [7.331, 2.438, 13.614], [6.396, 6.218, 6.778], [2.019, 1.175, 12.44], [6.425, 4.864, 7.715], [9.197, 1.808, 7.804], [7.399, 8.052, 13.338], [5.918, 7.503, 7.634], [6.14, 3.351, 7.138], [2.119, 2.193, 7.089], [5.834, 2.175, 8.208], [3.074, 2.936, 9.468], [3.899, 4.96, 6.061], [7.493, 9.251, 18.885], [10.445, 3.09, 5.83], [4.702, 3.563, 6.389], [0.921, 8.657, 15.604], [2.897, 2.457, 11.954], [10.448, 5.589, 10.64], [9.58, 4.123, 12.455], [4.92, 8.786, 12.584], [3.394, 3.601, 10.928], [4.972, 4.041, 10.986], [9.205, 0.727, 10.361], [7.493, 2.953, 6.256], [9.05, 3.57, 17.239], [5.865, 6.212, 12.223], [10.451, 8.947, 9.314], [7.809, 6.208, 18.501], [9.209, 6.753, 8.622], [0.376, 6.528, 6.803], [5.028, 0.92, 8.872], [3.815, 9.439, 16.072], [9.854, 1.72, 9.286], [5.696, 10.062, 8.372], [9.309, 6.097, 7.173], [1.32, 4.409, 7.785], [4.284, 0.252, 16.898], [7.297, 9.906, 22.59], [6.226, 8.388, 16.84], [2.043, 2.171, 24.356], [5.547, 3.542, 22.881], [3.364, 5.561, 19.714], [0.578, 0.468, 18.45], [3.799, 6.126, 23.984], [2.043, 8.328, 20.658], [2.047, 3.541, 22.883], [4.039, 7.379, 20.292], [9.046, 8.792, 22.883], [5.654, 0.882, 20.167], [5.55, 4.98, 24.407], [7.266, 2.015, 20.32], [0.072, 7.282, 20.339], [7.295, 7.38, 22.399], [0.299, 6.127, 23.984], [0.294, 7.379, 22.399], [9.047, 7.422, 24.356], [5.598, 8.548, 20.766], [2.046, 9.666, 18.991], [5.549, 10.23, 24.406], [2.027, 4.259, 19.089], [0.542, 4.918, 14.64], [0.512, 8.268, 18.461], [8.956, 3.442, 20.716], [2.044, 7.42, 24.358], [1.089, 2.083, 15.961], [2.046, 8.791, 22.885], [7.299, 6.127, 23.983], [3.792, 7.379, 22.4], [8.414, 0.74, 17.061], [0.297, 0.878, 23.981], [0.297, 9.905, 22.593], [0.314, 1.623, 20.344], [5.149, 5.748, 17.336], [2.13, 0.546, 20.508], [8.941, 6.106, 20.649], [0.293, 2.129, 22.397], [10.068, 6.504, 16.571], [1.956, 4.68, 17.039], [9.043, 4.644, 19.07], [7.393, 7.435, 20.204], [9.047, 10.23, 24.407], [3.79, 2.129, 22.397], [4.424, 7.482, 16.569], [0.299, 4.656, 22.594], [2.048, 10.229, 24.407], [2.014, 3.173, 20.774], [5.544, 2.172, 24.352], [3.809, 3.158, 18.727], [5.306, 4.617, 19.047], [2.05, 4.979, 24.408], [3.797, 0.878, 23.982], [9.044, 2.172, 24.352], [3.797, 4.655, 22.593], [5.545, 7.422, 24.355], [9.047, 3.543, 22.881], [6.973, 3.411, 18.776], [7.298, 0.878, 23.98], [3.796, 9.905, 22.593], [8.954, 0.983, 20.108], [8.425, 5.716, 14.339], [5.546, 8.793, 22.882], [3.931, 1.772, 20.257], [7.292, 2.131, 22.396], [5.408, 3.355, 20.804], [10.112, 1.857, 17.248], [9.048, 4.98, 24.407], [9.119, 8.585, 20.752], [7.298, 4.658, 22.591], [0.454, 5.55, 19.295], [2.848, 6.527, 15.297], [9.372, 9.834, 12.632], [2.398, 8.696, 13.664], [8.227, 1.721, 12.483], [2.363, 10.245, 11.826], [5.309, 7.16, 14.679], [7.352, 9.703, 17.335], [3.564, 0.355, 18.372], [9.418, 4.471, 14.128], [5.747, 6.148, 20.239], [10.366, 8.097, 16.764], [2.093, 5.015, 15.439], [3.79, 1.61, 16.142], [5.89, 0.399, 17.147], [2.92, 3.612, 14.76], [7.62, 6.652, 16.316], [8.726, 8.74, 16.522], [0.352, 2.964, 18.834], [7.052, 9.816, 11.518], [3.545, 8.102, 18.432], [1.933, 9.018, 10.023], [6.935, 2.398, 16.575]]}, "run_times": ["melt and quench of 2 cells with the learned potential PET-MAD, 64 runs (166 atoms): 2,355 to 5,177 s each on 4 vCPUs (AMD EPYC, Intel Xeon).", "r²SCAN relaxation, 128 runs (166 atoms): 123 to 894 s each on 16 vCPUs (AMD EPYC, Intel Xeon).", "HSE06 single point, 4 runs (166 atoms): 862 to 1,132 s each on 16 vCPUs (Intel Xeon)."]}